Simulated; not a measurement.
{"series": "the O 1s line of O that is bonded to one Ta and one Ti at an interface, from that of the amorphous Ta₂O₅ there, by the stack", "what_changes": "the stack, and the atom's own place and strain", "about": "These values are gathered from the members' own records, and the series may have further members that aren't given here. A pair of members is compared in the methods that have both. The methods disagree on it if two put it in opposite orders, each by more than any stated margin, and it's otherwise too close to tell if one is within that margin. Signs are counted likewise. A percentage is null where the mean size is within the margin. Agreement between methods doesn't show that they're right.", "quantities": [{"quantity": "its shift, in eV", "methods_and_checks": ["XPS binding energies by ΔSCF in VASP 6.6.1, with plane waves to 420 eV and PAW potentials, in the meta-GGA r²SCAN, the meta-GGA LAK and the GGA PBEsol, each self-consistent. A binding energy is the total energy with one core electron taken from one atom, less the ground state's, with the atoms held. The valence electrons relax about the hole. The hole is spherical and has no spin, and the other core electrons are frozen, so there are no multiplets, spin–orbit splittings, satellites or widths. The structures were relaxed beforehand in our DFT code's r²SCAN. The runs have the one k-point (¼, ¼, 0), 0.2 eV of Gaussian smearing and no spin. The electron goes to the Fermi level, so the cell stays neutral. The hole's periodic images are removed by this study's own model of a Gaussian charge between grounded plates, with the oxide's calculated optical permittivity. The metal's electrons screen the hole, partly on its own atom, whose gain is counted in the bands within about 1 eV of the Fermi level. Holes are made only in the metal and within about 5.5 Å of it, since in so small a cell a further one and its images can pull the oxide's conduction band down to the Fermi level. Each binding energy is calculated as a difference from the same line in a gas, and put on an absolute scale by the measured O 1s at 539.9 eV in H₂O (as given in Huang, J. Chem. Theory Comput., 20, 7990, 2024). A shift uses no measured value. Against measurements, this study's HSE06 values (r²SCAN's at metals) were off on average by 0.32 eV (28.4%) in 55 shifts of atoms at interfaces or defects (with the right sign in 50 of the 51 of 0.3 eV or more), 0.33 eV (12.1%) in 16 shifts between layers (with the right sign in 16 of the 16 of 0.3 eV or more) and 0.42 eV (42% of a typical shift of 1 eV) in 38 lines counted from another element's or from a metal's Fermi level. Our marks are 25% with nine right signs in ten for each of the first two groups, and 0.5 eV for the third. By those, the first misses. Without GeO₂'s values, whose miss led us to change Ge's PAW file, the first group was 0.29 eV (26.6%) off, and the first misses. 49 more measured values have no calculated one. A measured peak's assignment to a bonding is itself often inferred, and some were measured on another shell, as Ga's and Ge's 3d. Of the shifts in the first two groups, O's 12 were 0.50 eV (32.1%) off. As a test of the frozen core, HSE06's shifts between gas molecules were set against all-electron ΔSCF in PySCF: O 1s was, on average over 15 shifts, 0.02 eV (1%) off. Each value is one atom's, in one small model, and atoms of one bonding differ by a few tenths of an eV in a glass. The core is frozen but for the hole."], "members": [{"member": "O189 in a stack of amorphous Ta₂O₅ between TiN(001) electrodes with 5.2 more O per nm², 1.8 Å into the amorphous Ta₂O₅ from the electrode's outer plane at interface 1", "note": "At a gate the oxide's mean line has the screening of up to three holes, which the metal screens unevenly, so it's uncertain by a few tenths of an eV.", "r²SCAN": -0.65, "LAK": -0.67, "PBEsol": -0.62}, {"member": "O249 in a stack of amorphous Ta₂O₅ between TiN(001) electrodes, 2.0 Å into the amorphous Ta₂O₅ from the electrode's outer plane at interface 2", "note": "At a gate the oxide's mean line has the screening of up to three holes, which the metal screens unevenly, so it's uncertain by a few tenths of an eV.", "LAK": -1.01}]}]}